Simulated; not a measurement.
{"formula": "BaPdGaAl", "space_group": "R3m", "property": "magnetic ground state among collinear orders", "method": {"name": "r²SCAN", "program": "dft", "known_error": "On metals with no moment on V to Ni or in an f shell in our tests, it told rightly whether a magnet has a net moment or is an antiferromagnet in 4 of 7, gave moments to 7 of 18 that have no magnetic order, and made weak magnets' moments several times too large. Its competing phases and elements may have used any of our builds. Put on one zero, their energies agreed within 0.13 meV per atom in nine of ten, but about one magnetic run in fifty ended in another state."}, "notes": ["The moments are spins alone, and a site's is that within a sphere whose radius is about 0.4 of its atom's shortest bond.", "The polarisation is averaged over about 0.1 eV."], "caution": "Some of these results are doubtful; see the notes after them.", "structure": {"cell": {"a": 4.352, "c": 18.241}, "sites": [["Ba", "3a", 0, 0, 0], ["Pd", "3a", 0, 0, 0.4964], ["Ga", "3a", 0, 0, 0.1979], ["Al", "3a", 0, 0, 0.8059]], "relaxed_in": "r²SCAN", "starting_structure": "a calculated one from the Alexandria database"}, "values": {"magnetic_order": "ferromagnetic", "kind_of_order_is_decided_in_this_method": false, "net_moment_μB_per_formula_unit": 0.65, "magnetisation_T": 0.076, "site_moments_μB": {"Ba": 0.12, "Pd": 0.06, "Ga": 0.03, "Al": 0.05}, "spin_polarisation_at_fermi_level_percent": 33, "list_of_orders": [{"order": "parallel spins", "energy_meV_per_magnetic_atom": 0}, {"order": "no moments", "energy_meV_per_magnetic_atom": 12.4}]}, "ground_state": {"method": "r²SCAN", "program": "dft", "energy_above_hull_meV_per_atom": 93}, "notes_on_the_results": {"notes": ["By their coarse meshes of k-points, the list's energies can be several meV off.", "The magnetic order is undecided, since a rougher run with opposed spins, which are slight within the atomic spheres, ended near or below parallel spins and wasn't followed up. The values are for the lowest of the other states. DFT often gives a metal weak moments that the real one lacks, so this one's may not be real.", "No state is clearly lower than this one, of those found from five collinear starts. The list's distances and energies, per Pd, are from rougher runs with fewer k-points, on the structure relaxed from parallel spins. With the two compared states relaxed and with the full k-points, the best other state lies 13.6 meV per Pd higher. Most of the moment lies outside the spheres of the atoms that count as magnetic, so these energies aren't couplings between those atoms' spins. One rougher run, whose opposed spins are slight within the atomic spheres, ended 2.8 meV per Pd above parallel spins, and isn't counted among the other states. So parallel spins may lead by less or not at all."]}}